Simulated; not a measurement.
{"formula": "Mg3P2", "space_group": "Ia-3", "property": "surface energy and band edges", "of": {"face": "(1 1 0)", "terminations": ["Mg2P, with Mg2P2 at 0.23 Å beneath it as cut", "Mg3P, with 2 P at 0.14 Å beneath it as cut"]}, "method": {"name": "r²SCAN on a slab, with HSE06 for the band edges that are marked so", "program": "dft", "known_error": "In our tests on ten faces, ionisation energies were on average 0.4 eV off in HSE06 and 0.8 in r²SCAN, and up to 1.1 and 1.7 too low (MgO), and seven faces' affinities 0.3 and 0.4 eV off on average, and up to 0.9 and 1.2; the surface energy is untested."}, "notes": ["The band edges are the crystal's own, and leave out the face's states in the gap, which either side may hold.", "The cut breaks 11.8 Mg–P (2.53 to 2.63 Å) bonds per nm², for the two new faces together.", "The slab's two sides differ, so its energy and stress are their means, and any pair of numbers is in the order of the terminations.", "The slab is bare and stoichiometric. A learned potential (PET-OMat) chose its cut and starting positions, from which r²SCAN relaxed it, with its middle held. A reconstruction may have been missed.", "The remaining notes are on the crystal's structure and ground state.", "The gap in r²SCAN is typically 20 to 30% too narrow, by our tests."], "structure": {"cell": {"a": 12.011}, "sites": [["Mg", "48e", 0.1038, 0.1362, 0.6299], ["P", "8a", 0, 0, 0], ["P", "24d", 0.2737, 0, 0.25]], "relaxed_in": "r²SCAN", "starting_structure": "a measured one from the Crystallography Open Database", "slab": {"atoms": 120, "thickness_A": 25.5, "surface_cell": {"a": 10.4, "b": 10.4, "gamma": 109.5}}}, "values": {"mean_surface_energy_J_per_m2": 0.85, "ionisation_energy_eV": [5.12, 5.22], "electron_affinity_eV": [3.15, 3.25], "ionisation_energy_hse06_eV": [5.34, 5.44], "electron_affinity_hse06_eV": [3.1, 3.2], "filled_surface_states_above_valence_top_eV": 0.23, "mean_tensile_surface_stress_averaged_over_directions_N_per_m": 0.0, "outer_atoms_move_out_from_slab_middle_A": [{"Mg": -0.18, "P": 0.04}, {"Mg": {"least": -0.27, "greatest": -0.16}, "P": 0.06}]}, "ground_state": {"method": "r²SCAN", "program": "dft", "energy_above_hull_meV_per_atom": 0, "magnetic_order": "none"}, "run_times": {"this_property": ["The learned potential PET-OMat, first guess at the structure, which DFT may not use (40 atoms): 7 s on 4 vCPUs (AMD EPYC).", "The learned potential PET-OMat, screening and relaxations of candidate slabs, 4 runs: from 1.7 min (at most 128 atoms, 1 face) to 5.4 min (at most 128 atoms, 6 faces) on 16 vCPUs, summing to 13 min.", "r²SCAN relaxation in a fixed cell, 9 runs (cell with vacuum): from 27 s (120 atoms, 1 k-point, 5 steps) to 10 min (200 atoms, 12 k-points, 5 steps) on 16 vCPUs (AMD EPYC), summing to 30 min.", "r²SCAN single point, 19 runs: from 22 s (80 atoms, 4 k-points, cell with vacuum) to 14 min (200 atoms, 24 k-points, cell with vacuum) on 16 vCPUs (AMD EPYC), summing to 65 min.", "r²SCAN single point, 3 runs (40 atoms): from 18 s (12 k-points) to 38 s (20 k-points) on 4 vCPUs (AMD EPYC), summing to 88 s.", "r²SCAN single point with band energies, 4 runs (cell with vacuum): from 3.1 min (120 atoms, 4 k-points, bands at 14 k-points) to 21 min (200 atoms, 24 k-points, bands at 14 k-points) on 16 vCPUs (AMD EPYC), summing to 39 min.", "r²SCAN single point with band energies, 2 runs (40 atoms, bands at 1 k-point): 15 s (2×2×2 k-mesh) and 21 s (3×3×3 k-mesh) on 4 vCPUs (AMD EPYC).", "HSE06 single point (40 atoms, 3×3×3 k-mesh): 25 s on 32 vCPUs (AMD EPYC).", "HSE06 single point, 4 runs (cell with vacuum): from 2.9 min (80 atoms, 4 k-points) to 16 min (120 atoms, 4 k-points) on 16 vCPUs (AMD EPYC), summing to 26 min.", "Together these used 47 vCPU-hours.", "These runs were for 4 cuts of its faces together."]}}